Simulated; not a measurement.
{"formula": "Ca6Ni2In", "space_group": "Immm", "property": "Bader charges", "method": {"name": "r²SCAN, with Bader's analysis of the density", "program": "our DFT code", "known_error": "In our tests on over 100 crystals, our DFT code's and VASP's mean charges of an element differed by 0.01 e in the median, and by about 0.3 e at most, in perchlorates, where our DFT code's match a calculation with all the electrons."}, "notes": ["Sites are numbered by element in the order of the structure's list, and are given only where an element's atoms differ by 0.05 e or more.", "A Bader charge is not an oxidation state: in a salt it's usually smaller, and in an alloy it also counts how the atoms share the space.", "Our own script averages the atoms' charges, and gives any maximum of the density on a bond between two like atoms of a non-metal or metalloid to those atoms.", "Electrons between the atoms, as in an electride, count as an atom's unless the density has a maximum there.", "The remaining notes are on the crystal's structure and ground state.", "r²SCAN can give a metal moments that are too large, or that the real one lacks, and can choose the wrong order."], "structure": {"cell": {"a": 9.672, "b": 9.929, "c": 10.702}, "sites": [["Ca", "8l", 0, 0.2981, 0.2326], ["Ca", "8m", 0.1939, 0, 0.1759], ["Ca", "8n", 0.2919, 0.3163, 0], ["Ni", "4g", 0, 0.1172, 0], ["Ni", "4i", 0, 0, 0.3937], ["In", "2b", 0, 0.5, 0.5], ["In", "2d", 0.5, 0, 0.5]], "relaxed_in": "r²SCAN", "starting_structure": "a calculated one from the Alexandria database"}, "values": {"mean_charges_e": {"Ca": 1.16, "Ni": -1.88, "In": -2.56}, "charges_of_unlike_sites_e": {"Ca1": 1.13, "Ca2": 1.14, "Ca3": 1.2, "Ni1": -1.76, "Ni2": -2.01, "In1": -2.78, "In2": -2.34}, "mean_basin_volumes_Å3": {"Ca": 18.6, "Ni": 36.4, "In": 61.5}, "electrons_outside_the_atoms_per_formula_unit": 0.62}, "ground_state": {"method": "r²SCAN", "program": "our DFT code", "energy_above_hull_meV_per_atom": 58, "magnetic_order": "ferromagnetic"}, "notes_on_the_results": {"notes": ["The density has maxima away from the nuclei, whose 0.62 electrons per formula unit belong to no atom.", "The basins leave out 4% of the cell, where the density is under 0.001 electrons per bohr³ or belongs to no atom."]}, "run_times": {"this_property": ["Our DFT code, r²SCAN single point with Bader charges, 2 runs (18 atoms, 192 k-points, spin-polarised): 3.0 to 4.1 min each on 16 vCPUs (Intel Xeon)."]}}